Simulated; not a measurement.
{"formula": "Eu5Si3H", "space_group": "I422", "property": "Bader charges", "method": {"name": "r²SCAN, with Bader's analysis of the density", "program": "our DFT code", "known_error": "In our tests on over 100 crystals, our DFT code's and VASP's mean charges of an element differed by 0.01 e in the median, and by about 0.3 e at most, in perchlorates, where our DFT code's match a calculation with all the electrons."}, "notes": ["Sites are numbered by element in the order of the structure's list, and are given only where an element's atoms differ by 0.05 e or more.", "A Bader charge is not an oxidation state: in a salt it's usually smaller, and in an alloy it also counts how the atoms share the space.", "Our own script averages the atoms' charges, and gives any maximum of the density on a bond between two like atoms of a non-metal or metalloid to those atoms.", "Electrons between the atoms, as in an electride, count as an atom's unless the density has a maximum there.", "The remaining notes are on the crystal's structure and ground state.", "r²SCAN can make the volume of a compound of divalent Eu 5% too small.", "r²SCAN puts europium's filled 4f states too high, which often closes a gap.", "r²SCAN can choose the wrong magnetic order in a metal."], "caution": "The crystal's structure or ground state is in some doubt; see the notes after the results.", "structure": {"cell": {"a": 7.859, "c": 14.661}, "sites": [["Eu", "4e", 0, 0, 0.2431], ["Eu", "16k", 0.1704, 0.3271, 0.3992], ["Si", "2a", 0, 0, 0], ["Si", "2b", 0, 0, 0.5], ["Si", "8j", 0.1088, 0.6088, 0.25], ["H", "4c", 0, 0.5, 0]], "relaxed_in": "r²SCAN", "starting_structure": "a calculated one from the Materials Project"}, "values": {"mean_charges_e": {"Eu": 1.22, "Si": -1.78, "H": -0.76}, "charges_of_unlike_sites_e": {"Eu1": 1.15, "Eu2": 1.24, "Si1": -2.19, "Si2": -2.17, "Si3": -1.58}, "mean_basin_volumes_Å3": {"Eu": 22.1, "Si": 34.9, "H": 11.0}}, "ground_state": {"method": "r²SCAN", "program": "our DFT code", "energy_above_hull_meV_per_atom": 1, "magnetic_order": "antiferromagnetic", "kind_of_order_is_decided_in_this_method": false}, "notes_on_the_results": {"notes": ["The remaining notes are on the crystal's structure and ground state.", "The crystal's relaxation began in space group I4/mcm with 18 atoms in the primitive cell, and didn't keep that symmetry.", "The magnetic order is undecided, since the lowest states are too close to rank with confidence."]}, "run_times": {"this_property": ["Our DFT code, r²SCAN single point with Bader charges (36 atoms, 100 k-points, spin-polarised): 3.5 min on 16 vCPUs (AMD EPYC)."]}}